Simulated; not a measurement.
{"formula": "ScCrCl6", "space_group": "C2", "property": "magnetic ground state among collinear orders", "method": {"name": "r²SCAN+U+rVV10 (U = 1 eV on Cr)", "program": "dft", "known_error": "On oxides and halides with a U in our tests, it told rightly whether a magnet has a net moment or is an antiferromagnet in 158 of 184, missed measured ordered moments by 0.3 μB on average, and gave an order to 10 of 11 that really have none. Its competing phases and elements may have used any of our builds. Put on one zero, their energies agreed within 0.13 meV per atom in nine of ten, but about one magnetic run in fifty ended in another state."}, "notes": ["The moments are spins alone, and a site's is that within a sphere whose radius is about 0.4 of its atom's shortest bond.", "In our tests on five chlorides and bromides, the gap in r²SCAN with a U was up to 1.5 eV too narrow."], "caution": "Some of these results are doubtful; see the notes after them.", "structure": {"cell": {"a": 6.162, "b": 10.659, "c": 6.172, "beta": 109.11}, "sites": [["Sc", "2a", 0, 0, 0], ["Cr", "2a", 0, 0.3329, 0], ["Cl", "4c", 0.2224, 0.1741, 0.2378], ["Cl", "4c", 0.2357, 0.3387, 0.7668], ["Cl", "4c", 0.2416, 0.486, 0.2353]], "relaxed_in": "r²SCAN+U+rVV10 (U = 1 eV on Cr)", "starting_structure": "a calculated one from the Open Quantum Materials Database"}, "values": {"magnetic_order": "ferromagnetic", "kind_of_order_is_decided_in_this_method": false, "net_moment_μB_per_formula_unit": 3.0, "magnetisation_T": 0.18, "site_moments_μB": {"Cr": 2.74}, "list_of_orders": [{"order": "spins opposed in 1/4 of the Cr–Cr pairs at 6.16 Å and all at 7.15 Å", "energy_meV_per_magnetic_atom": -0.1}, {"order": "parallel spins", "energy_meV_per_magnetic_atom": 0}, {"order": "spins opposed in half of the Cr–Cr pairs at 6.16 Å and all at 7.15 Å", "energy_meV_per_magnetic_atom": 0.5}, {"order": "spins opposed in 3/4 of the Cr–Cr pairs at 6.16 Å and all at 7.15 Å", "energy_meV_per_magnetic_atom": 0.6}]}, "ground_state": {"method": "r²SCAN+U+rVV10", "program": "dft", "energy_above_hull_meV_per_atom": 9}, "notes_on_the_results": {"notes": ["By their coarse meshes of k-points, the list's energies can be several meV off.", "The lowest orders that were compared lie within 1 meV per magnetic atom of each other, so in this method the crystal would order only below about 10 K, if at all, unless other pairs of spins couple more strongly.", "The magnetic order is undecided, since the lowest states are too close to rank with confidence. One of them has opposed spins and no net moment, and the values are for another.", "No state is clearly lower than this one, of those found from seven collinear starts. The list's distances and energies, per Cr, are from rougher runs with fewer k-points, on the structure relaxed from parallel spins. With the full k-points, and relaxed only where that promised a gain, the best other state lies 0.1 meV per Cr lower. That is so slight that parallel spins are shown by convention. The gap depends on the order: in r²SCAN+U+rVV10 and on the same k-points, another state, with opposed spins and no net moment, has a gap that is 0.18 eV wider. The list leaves out further states, from +0.7 up."]}}